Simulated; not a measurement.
{"formula": "Ta2S3", "space_group": "P2_1/m", "property": "surface energy and work function", "of": {"face": "(2 0 -1)", "terminations": ["half a plane of Ta, with half a plane of S at 0.41 Å, S at 1.03 Å and 2 S at 1.88 Å beneath it as cut", "S, with half a plane of S at 0.83 Å, half a plane of Ta at 1.36 Å and 2 Ta at 2.02 Å beneath it as cut"]}, "method": {"name": "r²SCAN on a slab", "program": "dft", "known_error": "In our r²SCAN tests, work functions were 0.2 eV too low on average and up to 0.7 (37 faces of 16 crystals), and five elements' mean surface energies within 21% of measurement; compounds' are untested."}, "notes": ["The surface stress is rough: in our test on one face of a metal, it went from 0.8 to 1.9 N/m with the mesh and the thickness.", "The cut isn't flat, but goes round some atoms.", "The cut breaks 10.4 Ta–S (2.59 to 2.79 Å) and 1.7 Ta–Ta (3.23 Å) bonds per nm², for the two new faces together.", "The slab's two sides differ, so its energy and stress are their means, and any pair of numbers is in the order of the terminations.", "The slab is bare and stoichiometric. A learned potential (PET-OMat) chose its cut and starting positions, from which r²SCAN relaxed it, with its middle held. A reconstruction may have been missed, and no other thickness was tried.", "The values leave out spin–orbit coupling."], "values": {"mean_surface_energy_J_per_m2": 0.63, "work_function_eV": [3.96, 4.8], "mean_tensile_surface_stress_averaged_over_directions_N_per_m": 0.2, "outer_atoms_move_out_from_slab_middle_A": [{"Ta": -0.22}, {"S": -0.11}]}, "structure": {"cell": {"a": 6.217, "b": 3.326, "c": 8.853, "beta": 102.96}, "sites": [["Ta", "2e", 0.1191, 0.25, 0.1373], ["Ta", "2e", 0.3159, 0.25, 0.5072], ["S", "2e", 0.5212, 0.25, 0.3002], ["S", "2e", 0.736, 0.25, 0.0137], ["S", "2e", 0.9648, 0.25, 0.6556]], "relaxed_in": "r²SCAN", "starting_structure": "a calculated one, made by putting other elements into a structure from the Materials Project or the Crystallography Open Database and relaxing it with the learned potential PET-OMat", "slab": {"atoms": 40, "thickness_A": 12.3, "surface_cell": {"a": 3.33, "b": 17.4, "gamma": 90.0}}}, "ground_state": {"method": "r²SCAN", "program": "dft", "energy_above_hull_meV_per_atom": 64, "magnetic_order": "none"}, "notes_on_the_results": {"notes": ["The remaining notes are on the crystal's structure and ground state.", "The crystal lies 64 meV per atom above another structure of this formula, one built by analogy with a form of Ta₃NbS₆, in space group P6_322."]}, "run_times": {"this_property": ["The learned potential PET-OMat, first guess at the structure, which DFT may not use (10 atoms): 6 s on 4 vCPUs (Intel Xeon).", "The learned potential PET-OMat, screening and relaxations of candidate slabs, 3 runs (at most 112 atoms): from 61 s (1 face) to 3.2 min (13 faces) on 16 vCPUs, summing to 5.8 min.", "r²SCAN relaxation in a fixed cell (30 atoms, 44 k-points, cell with vacuum, 6 steps): 29 s on 16 vCPUs (AMD EPYC).", "r²SCAN single point, 2 runs: 53 s (10 atoms, 1,224 k-points) and 97 s (30 atoms, 102 k-points, cell with vacuum) on 4 vCPUs (Intel Xeon 6975P-C).", "r²SCAN relaxation in a fixed cell, 2 runs (33 k-points, cell with vacuum, 6 steps): 48 s (30 atoms) and 2.5 min (40 atoms) on 16 vCPUs.", "r²SCAN single point, 4 runs: from 8 s (10 atoms, 1,156 k-points) to 3.3 min (40 atoms, 68 k-points, cell with vacuum) on 16 vCPUs, summing to 4.8 min.", "Together these used 4.0 vCPU-hours.", "These runs were for 3 cuts of its faces together."]}}